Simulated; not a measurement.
{"formula": "La3Ga5SnO14", "space_group": "P321", "property": "point defect", "of": {"defect": "Ga on Sn's site"}, "method": {"name": "r²SCAN supercell at one k-point, searched from several starting structures in PBEsol, corrected for its size, and set against HSE06's band edges", "program": "VASP 6.6.1, with our DFT code for the band edges and the permittivity, and pydefect 0.10.1 for the correction", "known_error": "This sort of defect wasn't checked systematically, but donors' levels deeper than 0.1 eV were 0.4 eV from measured ones on average, and anion vacancies' 0.6 eV, and localised holes were up to 0.8 eV too deep; formation energies were 0.5 eV off for Schottky and Frenkel pairs, nearly all in halides, and a like calculation of neutral oxygen vacancies was 0.8 eV off."}, "notes": ["The remaining notes are on the crystal's structure and ground state.", "The gap in r²SCAN is typically 20 to 30% too narrow, by our tests."], "caution": "Some of these results are doubtful; see the notes after them.", "structure": {"cell": {"a": 8.281, "c": 5.167}, "sites": [["La", "3e", 0.4279, 0, 0], ["Ga", "2d", "1/3", "2/3", 0.4697], ["Ga", "3f", 0.7558, 0, 0.5], ["Sn", "1a", 0, 0, 0], ["O", "2d", "1/3", "2/3", 0.8191], ["O", "6g", 0.0828, 0.2266, 0.7585], ["O", "6g", 0.147, 0.6886, 0.3049]], "relaxed_in": "r²SCAN", "starting_structure": "a measured one from the Crystallography Open Database"}, "values": {"host_band_gap_eV": 5.18, "stable_charges": null, "transition_levels": [{"charges": "+2/+1", "above_valence_band_eV": null, "below_conduction_band_eV": null}, {"charges": "+1/0", "above_valence_band_eV": null, "below_conduction_band_eV": null}, {"charges": "0/-1", "above_valence_band_eV": 1.33, "below_conduction_band_eV": 3.85, "kind": "hole localised at the defect"}], "formation_energy_with_fermi_level_at_valence_band_top_eV": {"+2": -0.53, "+1": null, "0": 1.5, "-1": 2.83}, "formation_energy_with_fermi_level_in_mid_gap_eV": 0.24, "growth_for_these_energies": {"favours_the_defect": "most", "chemical_potentials_from_elements_at_0_K_eV": {"Ga": -3.57, "Sn": -3.73}, "in_equilibrium_with": ["O₂ gas at 1000 K and 1 bar", "solid Ga₂O₃ from the Materials Project", "solid La₃Ga₅O₁₂ from the Materials Project"]}, "opposite_growth": {"chemical_potentials_from_elements_at_0_K_eV": {"Ga": -0.85, "Sn": 0.0}, "in_equilibrium_with": ["elemental Sn", "solid Ga₂O₃ from the Materials Project", "solid La₂Sn₂O₇ from the Materials Project"], "adds_to_formation_energy_eV": 1.02}, "unpaired_electrons": {"+2": 1, "+1": 0, "0": 1, "-1": 0}, "capture_of_a_carrier": {"charge_before": 0, "captures": "electron", "zero_phonon_line_eV": 3.85, "relaxation_energy_eV": 1.25, "mean_phonon_energy_meV": 48, "huang_rhys_factor": 26.0, "classical_barrier_to_nonradiative_capture_eV": 1.35, "emission_peak_if_radiative_eV": 2.6, "emission_width_at_300_K_eV": 0.67}}, "ground_state": {"method": "r²SCAN", "program": "our DFT code", "energy_above_hull_meV_per_atom": 0, "magnetic_order": "none"}, "notes_on_the_results": {"notes": ["By its imaginary polar vibration the perfect crystal would distort at 0 K, and these numbers are for the undistorted form.", "Charges from +3 to −1 were calculated, in a supercell of 69 atoms whose images lie 9.8 Å apart. There, at one mean-value k-point, away from Γ, VASP relaxed 18 defect structures with PBEsol, and then, with r²SCAN, the best at each charge that the defect held. A relaxation stops, often at its first step in the second functional, once it is predicted to gain under 4 meV more in the first or 8 meV in the second, and that gain is counted. One that runs out of steps may have up to 50 meV left. The size correction (after Kumagai and Oba) uses a static permittivity taken as 19 to 112 by axis. In our DFT code's perturbation theory with r²SCAN a polar vibration is imaginary, at 20i cm⁻¹, so the crystal has no static permittivity of its own, and that vibration is taken as real and very soft.", "Aligned by the mean electrostatic potential, HSE06's valence-band top lies 0.77 eV below r²SCAN's, and its conduction-band bottom 0.30 eV above r²SCAN's, whose gap is 4.11 eV with the supercell's settings. These values leave out spin–orbit coupling, which hardly changes the ground state's gap. Unless it is said below, a deep level stays put while those edges move, so its depth changes by that edge's shift.", "The charges' crossing (+2/−1) lies 1.12 eV above the valence-band top. At the level (0/−1) the hole is localised on a single O (one with 2 Ga and 1 La neighbours). Its energy is taken from the orbital that it empties, in the distorted cell with that orbital filled, since r²SCAN would spread it out, and moves with the valence-band top from r²SCAN to HSE06.", "At a charge of −1, it has 6 O at 2.01 Å, where Sn had 6 O at 2.06 Å. At a charge of +2, with one unpaired electron and 85% of the atoms' spin on two O, it has 5 O at 1.88 to 2.02 Å, where Sn had 6 O at 2.06 Å (of which 1 O is now 2.74 Å away), and lies 0.3 Å off the site, and one O atom has moved 1.6 Å off its site, and two O have formed a bond of 1.34 Å. At a charge of 0 the defect has the localised hole. 79% of its orbital is on one O. The O's 2 bonds to Ga, of 1.84 to 2.01 Å, lengthen by between 0.05 and 0.15 Å, and its bond to La, of 2.39 Å, lengthens by 0.18 Å.", "At a charge of +1 it or the atoms near it can rearrange, but the best such structure that was found misses being stable by 0.30 eV where it comes nearest: it has 5 O at 1.89 to 2.03 Å, where Sn had 6 O at 2.06 Å (of which 1 O is now 2.64 Å away), and one O atom has moved 1.6 Å off its site, and two O have formed a bond of 1.49 Å.", "At a charge of 0 the defect can capture an electron from the conduction-band bottom, which frees 3.85 eV. The atoms then move, by 3.7 amu^½ Å in mass-weighted distance, and give 1.25 eV to phonons, so the emission peaks at 2.60 eV. Of that relaxation, 0.44 eV is the correction for the cell's size, mostly for the ions' polarisation beyond it. The motion and its forces are only those within the cell. By the forces that set off that motion, the phonons' mean energy is 48 meV, and so the Huang–Rhys factor is 26. That makes the band 0.58 eV wide at half its height in the cold, and 0.67 eV at 300 K. The two states' parabolas cross 1.4 eV up, which is the classical barrier to capture without light. Any error in HSE06's gap passes into these energies. Stiff modes rule the phonons' mean energy, so the Huang–Rhys factor is a lower bound. In our tests in GaN, this method's emission peaks were 0.15 to 0.9 eV too low.", "The closed shell at a charge of +1 came out unstable beside a stable open one, from whose structure it wasn't started. So a lower form or spin of it may have been missed, and its energy and levels aren't settled. By this method a hole also traps itself in the perfect crystal, by 0.78 eV, so no more than the rest of its depth binds it to the defect.", "These numbers aren't settled, and are only for information. The charges that came out stable are +2, 0 and −1. With the Fermi level at the valence-band top, the formation energy came out at 0.78 eV at a charge of +1. Counted from the valence-band top, the runs put the level (+2/0) at 1.01 eV.", "O₂ is taken as no richer than at 1000 K and 1 bar, and all else is at 0 K. With the Fermi level less than 0.26 eV above the valence-band top, or less than 2.34 eV below the conduction-band bottom, its energy is below zero, so it would form until it had pushed the Fermi level back.", "Only the nearest neighbours are listed, so longer bonds may be left out. HSE06 often makes so wide a gap too narrow, by a few tenths of an eV or, in the widest, by over 2 eV, so levels may lie further from one edge or both than is given, and one just inside the true gap may be missed. The edges' error also passes into the formation energies of charged states, and of those with a shallow or localised carrier."]}, "run_times": {"this_property": ["Our DFT code, r²SCAN single point (23 atoms, 36 k-points): 14 s on 4 vCPUs (AMD EPYC).", "Our DFT code, HSE06 single point with band energies (23 atoms, 36 k-points, bands at 1 k-point): 1.8 min on 16 vCPUs (AMD EPYC).", "Our DFT code, r²SCAN single point with band energies (23 atoms, 72 k-points, bands at 4 k-points): 20 s on 4 vCPUs (AMD EPYC).", "Our DFT code, r²SCAN DFPT Γ-point phonons, permittivity and Born charges with their ground state (23 atoms, 36 k-points, further k-points of its own for the field's response): 80 s on 16 vCPUs (AMD EPYC).", "pydefect, finite-size charge corrections, 25 runs: 2 to 5 s each on 4 vCPUs, summing to 76 s.", "Its runs, timed or not, include those on the perfect crystal, and any on an element, but not those behind its hull of competing phases."]}}